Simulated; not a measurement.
{"formula": "Nb3Ge", "space_group": "Pm-3n", "property": "phonon-limited electrical resistivity", "method": {"name": "An attempt at harmonic phonons and their coupling to the electrons by linear response in r²SCAN, without spin–orbit coupling, and then at the Boltzmann equation, whose result our own script scales to the converged plasma energy", "program": "dft", "known_error": "In our tests it gave 0.35 to 1.6 times the measured resistivities of 37 compounds, and typically 0.85 times."}, "notes": ["The DFT code relaxed the crystal again in r²SCAN, where its volume is the same. Linear response gave its harmonic phonons and their coupling to the electrons, on a mesh that stands for a supercell 15 Å wide. The electrons' smearing of 0.4 eV, with which the phonons were calculated, can hide a weak charge-density wave. For the sums over the Fermi surface, the phonons and their coupling were interpolated onto a much denser mesh.", "The remaining notes are on the crystal's structure and ground state.", "A real form can lie above another if it is made at high pressure or temperature. DFT can also misrank two forms, as r²SCAN puts rutile above anatase, and hcp Co above bcc."], "caution": "Some of these results are doubtful; see the notes after them.", "values": {"resistivity_300K_microohm_cm": null}, "structure": {"cell": {"a": 5.147}, "sites": [["Nb", "6c", 0.25, 0, 0.5], ["Ge", "2a", 0, 0, 0]], "relaxed_in": "r²SCAN", "starting_structure": "a calculated one from the Materials Project"}, "ground_state": {"method": "r²SCAN", "program": "dft", "energy_above_hull_meV_per_atom": 50, "magnetic_order": "ferromagnetic", "kind_of_order_is_decided_in_this_method": false}, "notes_on_the_results": {"notes": ["No value is given. The ground state has moments, which a run in PBEsol didn't keep, and this calculation is of the crystal without them.", "Its electrons' mean free path would be only a few atomic spacings, where the Boltzmann equation fails. The run's numbers follow all the same. They may be far off.", "By the Boltzmann equation, phonons give a perfect crystal 190 μΩ cm at 300 K.", "Carriers, in r²SCAN: a plasma energy of 3.87 eV, 1.68 states per eV per atom at the Fermi level, and a root mean square speed of 0.24 × 10⁶ m/s. The density of states is averaged over much less than 0.1 eV, and a mean over that range differs from it.", "Scattering: λ = 2.54, and λ_tr = 2.68 with each collision counted by how much it turns the current. Half of λ_tr comes from phonons under 15.5 meV. The lifetime, by Drude's formula, is 1.72 fs.", "In μΩ cm, the resistivity is 1207 λ_tr over the square of the plasma energy in eV, times 0.96 for how fully 300 K excites the phonons, and times 0.91 for the rest: the current favours the states that scatter least, and the bands change within kT of the Fermi level. With only the temperature and the phonons' excitation changed, as in Ziman's formula, it rises by 0.357% per K at 300 K, and falls to 32 μΩ cm at 77 K, where that formula errs high. Half of the resistivity at 77 K comes from phonons under 13.9 meV.", "The mean free path, weighted by the current, is 0.563 nm. That is so short that a real crystal's resistivity would begin to saturate, below this value. A square wire 8 nm wide along an edge of the cubic cell would have 198 μΩ cm, if its walls scatter every electron diffusely. Wires in other directions may differ: in our two tests on cubic metals, they gave up to 7% more in NiAl, and about twice as much in ReO₃.", "By Drude's formula, the resistivity is scaled from the plasma energy on the Fermi surface's mesh to the converged one. The mean free path isn't scaled, and its change with the mesh isn't given. With an eighth of the points on the mesh for the Fermi surface, the resistivity comes out 3% lower, and the wire's differs by 12%. The full mesh's density of states is within 3% of the converged one. The phonons' own mesh wasn't refined. The phonons were calculated directly at none of the wavevectors that would double the primitive cell, so an instability there could be missed.", "Its λ is over 1.3, and one so large is often overstated. In our test, three compounds with one got about two to four times the λ that measurements give. The resistivity rises with λ. The Fermi level lies on a narrow peak, where the density of states is 42% above its mean over about 0.2 eV either way. The smeared phonons don't feel that peak, and scattering would wash it out, so λ may be too high. Spin fluctuations are left out, and if they are strong here they would add to the resistivity.", "The remaining notes are on the crystal's structure and ground state.", "Another structure of this formula, one from the Materials Project in space group P4_2/n, lies 42 meV per atom below the crystal.", "The magnetic order is undecided, since the lowest states are too close to rank with confidence. DFT often gives a metal weak moments that the real one lacks, so this one's may not be real."]}, "run_times": {"this_property": ["r²SCAN single point, 2 runs (8 atoms): 7 s (5×5×5 k-mesh) and 10 s (686 k-points) on 4 vCPUs (AMD EPYC).", "r²SCAN relaxation (8 atoms, 7×7×7 k-mesh, 3 steps): 8 s on 4 vCPUs (AMD EPYC).", "r²SCAN DFPT electron–phonon coupling with its ground state, Boltzmann resistivity and Eliashberg equations (8 atoms, 6×6×6 k-mesh, 3×3×3 q-mesh, 16×16×16 fine k- and q-mesh): 25 min on 60 vCPUs (Intel Xeon).", "Together these used 25 vCPU-hours."]}}